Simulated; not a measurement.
{"series": "recombinative desorption, as the cover of the other sites changes (reaction: H* + H* → H₂(g); crystal: Si; face: (001)-2×1 with rebonded SB steps; at the two atoms of the upper terrace's last dimer (Si–H and Si–H))", "what_changes": "the cover of the other sites", "about": "These values are gathered from the members' own records, and the series may have further members that aren't given here. A pair of members is compared in the methods that have both. The methods disagree on it if two put it in opposite orders, each by more than any stated margin, and it's otherwise too close to tell if one is within that margin. Signs are counted likewise. A percentage is null where the mean size is within the margin. Agreement between methods doesn't show that they're right.", "quantities": [{"quantity": "the barrier from the lowest earlier minimum on the surface to the saddle, in eV", "methods_and_checks": [{"for": ["H"], "about": "Plane-wave PAW DFT on slabs in the DFT code, with no zero-point terms. A learned potential proposed the structures, r²SCAN+rVV10 converged them, and any other method is a single point on those. This sort of step missed our check against measurements. Against 6 measured barriers to the desorption of H₂ from Si, Ge and diamond, and of HCl and HBr from Ge, with zero-point terms added and the lowest of our mechanisms for each, r²SCAN+rVV10 was off by 0.33 eV on average (15% of their mean size), and too high in 4. On the same structures the error was 0.34 eV (15%) in HSE06-D3(BJ), 0.43 eV (19%) in rev-vdW-DF2, 0.49 eV (21%) in RPBE. Of 8 differences over 0.3 eV between those cases, r²SCAN+rVV10 had the right sign in 8, and was off by 0.63 eV (39%) on average. Most of the references rest on desorption peaks with an assumed prefactor, and are uncertain by about 15%. The largest misses, on diamond, are each for one mechanism. RPBE has no dispersion term, so can put a state that dispersion binds, as it does a large adsorbed molecule, far too high. The methods' agreement is therefore also counted without it. A value “on a cluster” is a hybrid's on the slab, corrected to the named method on a cluster that is cut from it, and so isn't independent of that hybrid's."}, {"for": ["none"], "about": "Plane-wave PAW DFT on slabs in the DFT code, with no zero-point terms. A learned potential proposed the structures, r²SCAN+rVV10 converged them, and any other method is a single point on those. This sort of step missed our check against measurements. Against 6 measured barriers to the desorption of H₂ from Si, Ge and diamond, and of HCl and HBr from Ge, with zero-point terms added and the lowest of our mechanisms for each, r²SCAN+rVV10 was off by 0.33 eV on average (15% of their mean size), and too high in 4. On the same structures the error was 0.34 eV (15%) in HSE06-D3(BJ), 0.43 eV (19%) in rev-vdW-DF2, 0.49 eV (21%) in RPBE. Of 8 differences over 0.3 eV between those cases, r²SCAN+rVV10 had the right sign in 8, and was off by 0.63 eV (39%) on average. Most of the references rest on desorption peaks with an assumed prefactor, and are uncertain by about 15%. The largest misses, on diamond, are each for one mechanism. RPBE has no dispersion term, so can put a state that dispersion binds, as it does a large adsorbed molecule, far too high. The methods' agreement is therefore also counted without it."}], "members": [{"member": "H", "note": "Its own record lists a doubt. In one of its states a bare dimer is flat, and the methods disagree on what that costs.", "r²SCAN+rVV10": 2.61, "CCSD(T) on a cluster": 2.81, "HSE06-D3(BJ)": 2.58, "rev-vdW-DF2": 2.42, "RPBE": 2.44, "ωB97M-V on a cluster": 2.8}, {"member": "none", "note": "Its own record lists a doubt.", "r²SCAN+rVV10": 2.44, "HSE06-D3(BJ)": 2.4, "rev-vdW-DF2": 2.26, "RPBE": 2.27}], "agreement": {"margin": 0.03, "all methods but CCSD(T) on a cluster and RPBE and ωB97M-V on a cluster": {"on_each_member's_sign": {"agree": 2, "disagree": 0}, "on_each_pair's_order": {"agree": 1, "disagree": 0}}, "all methods": {"on_each_member's_sign": {"agree": 2, "disagree": 0}, "on_each_pair's_order": {"agree": 1, "disagree": 0}}, "HSE06-D3(BJ) against r²SCAN+rVV10": {"on_each_member's_sign": {"agree": 2, "disagree": 0}, "on_each_pair's_order": {"agree": 1, "disagree": 0}, "mean_difference": -0.035, "mean_absolute_difference_as_percent_of_the_mean_size": 1.4, "mean_absolute_difference_in_changes_between_members_as_percent_of_their_mean_size": 5.9}, "rev-vdW-DF2 against r²SCAN+rVV10": {"on_each_member's_sign": {"agree": 2, "disagree": 0}, "on_each_pair's_order": {"agree": 1, "disagree": 0}, "mean_difference": -0.185, "mean_absolute_difference_as_percent_of_the_mean_size": 7.3, "mean_absolute_difference_in_changes_between_members_as_percent_of_their_mean_size": 5.9}, "RPBE against r²SCAN+rVV10": {"on_each_member's_sign": {"agree": 2, "disagree": 0}, "on_each_pair's_order": {"agree": 1, "disagree": 0}, "mean_difference": -0.17, "mean_absolute_difference_as_percent_of_the_mean_size": 6.7, "mean_absolute_difference_in_changes_between_members_as_percent_of_their_mean_size": 0.0}}}, {"quantity": "the largest rise on the whole way from the reactants to the products, any desorption included, in eV", "methods_and_checks": [{"for": ["H"], "about": "Plane-wave PAW DFT on slabs in the DFT code, with no zero-point terms. A learned potential proposed the structures, r²SCAN+rVV10 converged them, and any other method is a single point on those. This sort of step missed our check against measurements. Against 6 measured barriers to the desorption of H₂ from Si, Ge and diamond, and of HCl and HBr from Ge, with zero-point terms added and the lowest of our mechanisms for each, r²SCAN+rVV10 was off by 0.33 eV on average (15% of their mean size), and too high in 4. On the same structures the error was 0.34 eV (15%) in HSE06-D3(BJ), 0.43 eV (19%) in rev-vdW-DF2, 0.49 eV (21%) in RPBE. Of 8 differences over 0.3 eV between those cases, r²SCAN+rVV10 had the right sign in 8, and was off by 0.63 eV (39%) on average. Most of the references rest on desorption peaks with an assumed prefactor, and are uncertain by about 15%. The largest misses, on diamond, are each for one mechanism. RPBE has no dispersion term, so can put a state that dispersion binds, as it does a large adsorbed molecule, far too high. The methods' agreement is therefore also counted without it. A value “on a cluster” is a hybrid's on the slab, corrected to the named method on a cluster that is cut from it, and so isn't independent of that hybrid's."}, {"for": ["none"], "about": "Plane-wave PAW DFT on slabs in the DFT code, with no zero-point terms. A learned potential proposed the structures, r²SCAN+rVV10 converged them, and any other method is a single point on those. This sort of step missed our check against measurements. Against 6 measured barriers to the desorption of H₂ from Si, Ge and diamond, and of HCl and HBr from Ge, with zero-point terms added and the lowest of our mechanisms for each, r²SCAN+rVV10 was off by 0.33 eV on average (15% of their mean size), and too high in 4. On the same structures the error was 0.34 eV (15%) in HSE06-D3(BJ), 0.43 eV (19%) in rev-vdW-DF2, 0.49 eV (21%) in RPBE. Of 8 differences over 0.3 eV between those cases, r²SCAN+rVV10 had the right sign in 8, and was off by 0.63 eV (39%) on average. Most of the references rest on desorption peaks with an assumed prefactor, and are uncertain by about 15%. The largest misses, on diamond, are each for one mechanism. RPBE has no dispersion term, so can put a state that dispersion binds, as it does a large adsorbed molecule, far too high. The methods' agreement is therefore also counted without it."}], "members": [{"member": "H", "note": "Its own record lists a doubt. In one of its states a bare dimer is flat, and the methods disagree on what that costs.", "r²SCAN+rVV10": 2.61, "CCSD(T) on a cluster": 2.81, "HSE06-D3(BJ)": 2.58, "rev-vdW-DF2": 2.42, "RPBE": 2.44, "ωB97M-V on a cluster": 2.8}, {"member": "none", "note": "Its own record lists a doubt.", "r²SCAN+rVV10": 2.44, "HSE06-D3(BJ)": 2.4, "rev-vdW-DF2": 2.26, "RPBE": 2.27}], "agreement": {"margin": 0.03, "all methods but CCSD(T) on a cluster and RPBE and ωB97M-V on a cluster": {"on_each_member's_sign": {"agree": 2, "disagree": 0}, "on_each_pair's_order": {"agree": 1, "disagree": 0}}, "all methods": {"on_each_member's_sign": {"agree": 2, "disagree": 0}, "on_each_pair's_order": {"agree": 1, "disagree": 0}}, "HSE06-D3(BJ) against r²SCAN+rVV10": {"on_each_member's_sign": {"agree": 2, "disagree": 0}, "on_each_pair's_order": {"agree": 1, "disagree": 0}, "mean_difference": -0.035, "mean_absolute_difference_as_percent_of_the_mean_size": 1.4, "mean_absolute_difference_in_changes_between_members_as_percent_of_their_mean_size": 5.9}, "rev-vdW-DF2 against r²SCAN+rVV10": {"on_each_member's_sign": {"agree": 2, "disagree": 0}, "on_each_pair's_order": {"agree": 1, "disagree": 0}, "mean_difference": -0.185, "mean_absolute_difference_as_percent_of_the_mean_size": 7.3, "mean_absolute_difference_in_changes_between_members_as_percent_of_their_mean_size": 5.9}, "RPBE against r²SCAN+rVV10": {"on_each_member's_sign": {"agree": 2, "disagree": 0}, "on_each_pair's_order": {"agree": 1, "disagree": 0}, "mean_difference": -0.17, "mean_absolute_difference_as_percent_of_the_mean_size": 6.7, "mean_absolute_difference_in_changes_between_members_as_percent_of_their_mean_size": 0.0}}}, {"quantity": "the reaction energy, in eV", "methods_and_checks": [{"for": ["H"], "about": "Plane-wave PAW DFT on slabs in the DFT code, with no zero-point terms. A learned potential proposed the structures, r²SCAN+rVV10 converged them, and any other method is a single point on those. This sort of step missed our check against measurements. Against 6 measured barriers to the desorption of H₂ from Si, Ge and diamond, and of HCl and HBr from Ge, with zero-point terms added and the lowest of our mechanisms for each, r²SCAN+rVV10 was off by 0.33 eV on average (15% of their mean size), and too high in 4. On the same structures the error was 0.34 eV (15%) in HSE06-D3(BJ), 0.43 eV (19%) in rev-vdW-DF2, 0.49 eV (21%) in RPBE. Of 8 differences over 0.3 eV between those cases, r²SCAN+rVV10 had the right sign in 8, and was off by 0.63 eV (39%) on average. Most of the references rest on desorption peaks with an assumed prefactor, and are uncertain by about 15%. The largest misses, on diamond, are each for one mechanism. RPBE has no dispersion term, so can put a state that dispersion binds, as it does a large adsorbed molecule, far too high. The methods' agreement is therefore also counted without it. A value “on a cluster” is a hybrid's on the slab, corrected to the named method on a cluster that is cut from it, and so isn't independent of that hybrid's."}, {"for": ["none"], "about": "Plane-wave PAW DFT on slabs in the DFT code, with no zero-point terms. A learned potential proposed the structures, r²SCAN+rVV10 converged them, and any other method is a single point on those. This sort of step missed our check against measurements. Against 6 measured barriers to the desorption of H₂ from Si, Ge and diamond, and of HCl and HBr from Ge, with zero-point terms added and the lowest of our mechanisms for each, r²SCAN+rVV10 was off by 0.33 eV on average (15% of their mean size), and too high in 4. On the same structures the error was 0.34 eV (15%) in HSE06-D3(BJ), 0.43 eV (19%) in rev-vdW-DF2, 0.49 eV (21%) in RPBE. Of 8 differences over 0.3 eV between those cases, r²SCAN+rVV10 had the right sign in 8, and was off by 0.63 eV (39%) on average. Most of the references rest on desorption peaks with an assumed prefactor, and are uncertain by about 15%. The largest misses, on diamond, are each for one mechanism. RPBE has no dispersion term, so can put a state that dispersion binds, as it does a large adsorbed molecule, far too high. The methods' agreement is therefore also counted without it."}], "members": [{"member": "H", "note": "Its own record lists a doubt. In one of its states a bare dimer is flat, and the methods disagree on what that costs.", "r²SCAN+rVV10": 2.09, "HSE06-D3(BJ)": 2.09, "rev-vdW-DF2": 1.89, "RPBE": 1.83}, {"member": "none", "note": "Its own record lists a doubt.", "r²SCAN+rVV10": 1.98, "HSE06-D3(BJ)": 2.0, "rev-vdW-DF2": 1.73, "RPBE": 1.62}], "agreement": {"margin": 0.03, "all methods but RPBE": {"on_each_member's_sign": {"agree": 2, "disagree": 0}, "on_each_pair's_order": {"agree": 1, "disagree": 0}}, "all methods": {"on_each_member's_sign": {"agree": 2, "disagree": 0}, "on_each_pair's_order": {"agree": 1, "disagree": 0}}, "HSE06-D3(BJ) against r²SCAN+rVV10": {"on_each_member's_sign": {"agree": 2, "disagree": 0}, "on_each_pair's_order": {"agree": 1, "disagree": 0}, "mean_difference": 0.01, "mean_absolute_difference_as_percent_of_the_mean_size": 0.5, "mean_absolute_difference_in_changes_between_members_as_percent_of_their_mean_size": 18.2}, "rev-vdW-DF2 against r²SCAN+rVV10": {"on_each_member's_sign": {"agree": 2, "disagree": 0}, "on_each_pair's_order": {"agree": 1, "disagree": 0}, "mean_difference": -0.225, "mean_absolute_difference_as_percent_of_the_mean_size": 11.1, "mean_absolute_difference_in_changes_between_members_as_percent_of_their_mean_size": 45.5}, "RPBE against r²SCAN+rVV10": {"on_each_member's_sign": {"agree": 2, "disagree": 0}, "on_each_pair's_order": {"agree": 1, "disagree": 0}, "mean_difference": -0.31, "mean_absolute_difference_as_percent_of_the_mean_size": 15.2, "mean_absolute_difference_in_changes_between_members_as_percent_of_their_mean_size": 90.9}}}]}